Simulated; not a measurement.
{"formula": "KNiTc2O8", "space_group": "C2/m", "property": "relaxed structure and formation energy", "method": {"name": "r²SCAN+U (U = 2.4 eV on Ni)", "program": "dft", "known_error": "On oxides and halides with a U in our tests, it missed measured formation enthalpies by 0.03 eV per atom and volumes by 1% on average. Its competing phases and elements may have used any of our builds. Put on one zero, their energies agreed within 0.13 meV per atom in nine of ten, but about one magnetic run in fifty ended in another state."}, "notes": ["A learned potential took the relaxation's first steps, and DFT finished it. No distortion of lower symmetry was looked for, except any that an order of spins or orbitals brings, so the crystal may be unstable against one.", "The hull is built from a list of measured and predicted phases of these elements, in the same method. Most of those were relaxed by a learned potential and then loosely by DFT, which in a few left the potential's cell as it was.", "The energies of the metals with a U, and of O₂, F₂ and Cl₂, each have a shift that is fitted to measured formation enthalpies.", "The density takes Tc's mass number as 98.", "The states at the Fermi level are averaged over about 0.1 eV.", "A label such as O1 counts that element's sites, in the structure's order.", "The formation energy is relative to bcc K, Ni's fitted energy, hcp Tc and O₂'s fitted energy.", "Our list of phases has no other structure of this formula, so none was compared.", "Technetium has no stable isotope, so this crystal is radioactive.", "r²SCAN+U can choose the wrong magnetic order, or give one to a crystal that really has none.", "With a U, an order of the d orbitals can distort a crystal far more than it really does."], "caution": "Some of these results are doubtful; see the notes after them.", "values": {"formation_energy_eV_per_atom": -1.669, "energy_above_hull_meV_per_atom": 65, "band_gap_eV": 0.0, "states_at_fermi_level_per_eV_per_atom": 0.27, "unenhanced_sommerfeld_coefficient_mJ_per_K2_per_mol_of_atoms": 0.64, "density_g_per_cm3": 3.65, "volume_Å3_per_atom": 15.97, "magnetic_order": "ferromagnetic", "kind_of_order_is_decided_in_this_method": false, "net_moment_μB_per_formula_unit": 1.0, "dimensions_of_bonding": 3, "is_polar": false, "nearest_neighbours_Å": {"Tc–O": 1.71, "Ni–O": 1.99, "K–O": 2.78}, "neighbours": {"K": "10 O (4 at 2.78, 2 at 2.87 and 4 at 3.34 Å)", "Ni": "6 O (2 at 1.99 and 4 at 2.05 Å) [NiO₆ octahedron]", "Tc": "4 O (1 at 1.71, 1 at 1.73 and 2 at 1.75 Å) [TcO₄ tetrahedron]", "O1": "1 Tc at 1.73 Å and 1 Ni at 1.99 Å (Tc–O–Ni 143°)", "O2": "1 Tc at 1.71 Å and 3 K (1 at 2.87 and 2 at 3.34 Å)", "O3": "1 Tc at 1.75 Å, 1 Ni at 2.05 Å (Tc–O–Ni 134°) and 1 K at 2.78 Å"}, "shortest_distances_of_other_pairs_Å": {"Ni–Tc": 3.51, "K–Tc": 3.71, "K–Ni": 3.86}, "lowest_mixture_of_other_formulas": [{"formula": "KTcO4", "space_group": "I4_1/a", "share_of_atoms": 0.5, "formation_energy_eV_per_atom": -1.949, "structure_is_from": "the Materials Project"}, {"formula": "NiTc2O8", "space_group": "P-3", "share_of_atoms": 0.306, "formation_energy_eV_per_atom": -1.555, "structure_is_by_analogy": true}, {"formula": "NiO", "space_group": "Fm-3m", "share_of_atoms": 0.111, "formation_energy_eV_per_atom": -1.234, "structure_is_from": "the Materials Project"}, {"formula": "TcO2", "space_group": "P2_1/c", "share_of_atoms": 0.083, "formation_energy_eV_per_atom": -1.766, "structure_is_from": "the Materials Project"}], "energy_above_that_mixture_meV_per_atom": 65}, "structure": {"cell": {"a": 8.738, "b": 5.716, "c": 7.72, "beta": 96.17}, "sites": [["K", "2a", 0, 0, 0], ["Ni", "2c", 0, 0, 0.5], ["Tc", "4i", 0.3802, 0, 0.7111], ["O", "4i", 0.229, 0, 0.5461], ["O", "4i", 0.3099, 0, 0.91], ["O", "8j", 0.0082, 0.2491, 0.3099]], "relaxed_in": "r²SCAN+U (U = 2.4 eV on Ni)", "before_relaxation": {"source": "a calculated one from the Alexandria database", "space_group": "P-3m1", "cell": {"a": 5.729, "c": 7.31}, "sites": [["K", "1a", 0, 0, 0], ["Ni", "1b", 0, 0, 0.5], ["Tc", "2d", "1/3", "2/3", 0.2544], ["O", "2d", "1/3", "2/3", 0.0158], ["O", "6i", 0.1639, 0.8361, 0.3296]]}}, "notes_on_the_results": {"notes": ["The crystal's relaxation moved far from the starting structure.", "The crystal's relaxation began in space group P-3m1 with 12 atoms in the primitive cell, and didn't keep that symmetry.", "Through its 6 O, Ni shares corners with 6 Tc. Through its 4 O, Tc shares corners with 3 Ni. That count leaves out K.", "The magnetic order is undecided, since the lowest states are too close to rank with confidence.", "The starting structure's symmetry leaves electrons in a partly filled degenerate level, so strains that split it were tried too, and led to this state.", "Occupations of the d shells' natural orbitals, out of 1 for each spin, with U = 2.4 eV on Ni: Ni, majority 0.99 × 3, 0.98 × 2 and minority 0.99 × 3, 0.19, 0.16.", "The electrons with a U may settle in several states, and this is the lowest that a search found in this cell. The orbitals with a U have less symmetry than the starting structure, and the atoms were free to follow.", "Its Fermi level lies about 0.3 eV above a gap of about 2.5 eV, with 1 electron between them for every 12 atoms.", "The crystal comes out as a metal with its U, which suits insulators: a U favours moments, and an order of charges or orbitals that would open a gap can be missed."]}, "run_times": {"relaxation_and_ground_state": ["The learned potential PET-OMat, first guess at the structure, which DFT may not use (12 atoms): 7 s on 4 vCPUs (Intel Xeon).", "r²SCAN+U single point, 16 runs (12 atoms): from 8 s (144 k-points, light settings) to 36 s (100 k-points, spin-polarised, light settings) on 4 vCPUs (AMD EPYC), summing to 4.5 min.", "r²SCAN+U single point, 42 runs (spin-polarised): from 7 s (12 atoms, 144 k-points, light settings) to 60 s (48 atoms, 120 k-points) on 16 vCPUs, summing to 13 min.", "r²SCAN+U search for the lowest filling of the orbitals, 3 runs (12 atoms, 18 k-points, spin-polarised, light settings): 10 to 55 s each on 4 vCPUs (AMD EPYC), summing to 1.7 min.", "r²SCAN+U relaxation, 11 runs (spin-polarised): from 15 s (12 atoms, 243 k-points, 6 steps) to 1.8 min (48 atoms, 120 k-points, 4 steps) on 16 vCPUs, summing to 8.8 min.", "r²SCAN+U single point with band energies, 2 runs (12 atoms, 480 k-points, spin-polarised): 23 s (bands at 62 k-points) and 33 s (bands at 327 k-points) on 16 vCPUs (AMD EPYC).", "Together these used 6.4 vCPU-hours."]}}